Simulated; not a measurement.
{"formula": "Ba3Pd4Zn2In2", "space_group": "P-3m1", "property": "optical response and colour of a metal", "method": {"name": "r²SCAN", "program": "dft", "known_error": "In our tests on 21 metals, its reflectance near 633 nm missed the measured one by 4 percentage points in the median, but by 19 to 28 in copper, TiN and AuAl₂, and in an earlier test by 38 in VN."}, "notes": ["The spectrum is that of independent particles, without local fields or spin–orbit coupling. The free electrons' damping isn't calculated, but taken as 0.1 eV. The transitions between bands are smeared by 0.1 eV, and their lifetimes, which would smooth peaks and dips, are left out.", "A reflectance is a flat surface's at normal incidence, and the colour is that of its mirror reflection in daylight. They and ε are means over polarisations. The film is free-standing and has that mean ε, and the sunlight is AM1.5G. The sphere is far smaller than the wavelength, and a value for a range is a mean over photon energy.", "The lowest plasmon is taken as the first energy at which ε₁ rises through zero with an ε₂ under 2, or under 5 if that zero is sharp. The strongest peak of energy loss can lie far higher."], "values": {"unscreened_plasma_energy_of_free_electrons_eV": 3.71, "least_unscreened_plasma_energy_over_polarisations_eV": 2.89, "polarisation_of_plasmon_and_onset": "across c", "lowest_plasmon_eV": 6.4, "interband_onset_eV": null, "reflectance_percent": {"450 nm": 49, "550 nm": 57, "633 nm": 61, "650 nm": 61}, "permittivity_at_633_nm": {"ε1": -7.4, "ε2": 15}, "interband_ε2": {"0.5 eV": 59, "0.75 eV": 36, "1 eV": 23, "1.25 eV": 22, "1.5 eV": 21, "2 eV": 14, "3 eV": 7.9, "5 eV": 2.5}, "plasmonic_quality_−ε1/ε2_at_633_nm": 0.51, "colour_CIELAB": {"L*": 81, "a*": -2, "b*": 7, "C*": 8}, "sunlight_absorbed_by_an_opaque_piece_percent": 39, "daylight_through_a_10_nm_film_percent": 34, "width_of_hyperbolic_range_eV": 0.0, "absorption_of_a_small_sphere_in_water_um2_per_um3": {"400 to 700 nm": 26, "700 to 1350 nm": 6.4}, "mean_interband_ε2_from_800_to_2500_nm": 30}, "structure": {"cell": {"a": 4.529, "c": 16.588}, "sites": [["Ba", "1a", 0, 0, 0], ["Ba", "2c", 0, 0, 0.2752], ["Pd", "2d", "1/3", "2/3", 0.135], ["Pd", "2d", "1/3", "2/3", 0.6024], ["Zn", "2d", "1/3", "2/3", 0.8624], ["In", "2d", "1/3", "2/3", 0.4388]], "relaxed_in": "r²SCAN", "starting_structure": "a calculated one from the Alexandria database"}, "ground_state": {"method": "r²SCAN", "program": "dft", "energy_above_hull_meV_per_atom": 118, "magnetic_order": "none"}, "notes_on_the_results": {"notes": ["The free electrons' plasma energy is 3.71 eV (4.1 across c and 2.9 along c). The plasmon is given for light polarised across c, where the crystal conducts best. With the transitions between bands, the lowest plasmon lies at 6.40 eV, where that polarisation's ε₁ rises through zero and ε₂, with the free electrons' part, is 1.7. By axis, the lowest plasmons are: 6.40 eV across c and 4.96 eV (a zero at 1.15 eV is too damped) along c.", "For light polarised across c, the ε₂ of the transitions between bands is already over 1 at 0.3 eV, the lowest energy that is looked at, so no onset is given. A clear window, in which it stays under 1 just above the plasmon, is looked for only where the plasmon lies under 5 eV.", "At 633 nm, depending on the polarisation, it reflects 63% across c and 55% along c, a contrast of 8 points.", "Between 0.5 and 5 eV, a small sphere of it in water absorbs with its most prominent peak at 4.57 eV, where its cross-section for each volume is 144 μm² per μm³ and ε is −2.6 + 3.0i for the polarisation that absorbs most. The sphere's plasmon needs ε₁ near −3.5 and a small ε₂.", "From 4.96 eV to 6.13 eV, ε₁ is negative for one polarisation and positive for another, and that is the widest of several such stretches. But to count as hyperbolic it has to be larger in size than ε₂ in both, and no such range is 0.05 eV wide. Within that stretch it comes nearest at 5.32 eV, where ε is −1.5 + 2.3i across c and 1.1 + 2.9i along c."]}, "run_times": {"this_property": ["r²SCAN single point with independent-particle optics (11 atoms, 225 k-points, 195 bands, k·p interpolation between the k-points): 2.5 min on 4 vCPUs (Intel Xeon)."]}}